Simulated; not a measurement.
{"material": "amorphous Si₅₄B₄₆ oxide", "family": "silicate glasses and oxynitrides", "design": {"base": "B", "second": "Si", "second_percent": 54, "third": null, "third_percent": 0, "fourth": null, "fourth_percent": 0, "nitrogen": 0}, "nominal_atomic_percent": {"B": 16.61, "O": 63.9, "Si": 19.49}, "method": "One cell of this glass, which learned potentials quenched from the melt and DFT then relaxed. One cell's values scatter about the glass's. Springs kept the hot anions from pairing. So fast a quench leaves more disorder than a real glass has, and the composition may really crystallise or unmix. VASP then calculated the cells in r²SCAN+rVV10 at one k-point, without spin. A cell counts as relaxed if no force is over 0.15 eV/Å. A learned potential proposes how the ions follow a strain or a field, and directions in which it slides are pinned. That can leave one cell's modulus a fifth too high. The moduli are Voigt's averages, an upper bound. Neighbours are counted within 1.32 times the cation's usual distance to its three nearest anions, and their means are over the cations. The mean bond length averages each kind of bond's median. The formation energy is from the elements' crystals and molecules, whose runs had their own cutoff and k-meshes, with no correction. The electrons' responses are plain r²SCAN's. The spectrum is of independent electrons on a finer mesh, with the empty bands raised by HSE06's shift. Tauc's line is fitted where α is 30,000 to 200,000 per cm, and no gap is given where it ends well below the cells' lowest transitions. The index is at 633 nm, from ε∞ in a finite field, with that spectrum's dispersion.", "check_against_measurements": {"summary": "Against measurements on dense films and bulk glasses of oxides and oxynitrides, this method's mean error, and its root-mean-square error in a change, were: density 1% low and 5% (45 cases); Young's modulus 18% low and 21% (29 cases); index 1% high and 3% (34 cases); dielectric constant κ 3% low and 37% (76 cases); Tauc gap 13% low and 23% (31 cases, and 1 with no value). Over amorphous materials of all sorts, they were 1% high and 2% for 50 bond lengths, and 1% high and 13% for 53 coordination numbers. No formation energy or thermal conductivity was compared.", "properties": {"density": {"bar": "met", "least_change_taken_as_resolved": "12%"}, "Young's modulus": {"bar": "missed, with an error in a change of 21% (23% among films), against a bar of 11% and 64% for predicting no change", "least_change_taken_as_resolved": "26%"}, "refractive index": {"bar": "missed, with an error in a change of 4.1% among films, against a bar of 3.5% and 19% for predicting no change", "least_change_taken_as_resolved": "7%"}, "dielectric constant κ": {"bar": "missed, with an error in a change of 37% (45% among films), against a bar of 15% and 90% for predicting no change", "least_change_taken_as_resolved": "57%"}, "Tauc gap": {"bar": "missed, with an error in a change of 23%, against a bar of 9% and 39% for predicting no change", "least_change_taken_as_resolved": "26%"}, "mean bond length": {"bar": "missed, with an error in a change of 2.7% among films, against a bar of 2% and 22% for predicting no change", "least_change_taken_as_resolved": "4%"}, "mean coordination number": {"bar": "missed, with an error in a change of 13% (15% among films), against a bar of 10% and 69% for predicting no change", "least_change_taken_as_resolved": "17%"}}}, "atoms_in_the_cell": {"B": 16, "O": 62, "Si": 19}, "density_g_per_cm3": 2.023, "youngs_modulus_gpa": 47.324, "mean_coordination": 3.543, "mean_bond_length_angstrom": 1.521, "formation_energy_ev_per_atom": -2.797, "bulk_modulus_gpa": 25.549, "shear_modulus_gpa": 19.863, "failures": [], "structure_from_the_learned_potential": {"cubic_cell_side_angstrom": 11.185, "positions_angstrom": {"B": [[8.552, 10.61, 6.117], [0.699, 9.37, 0.696], [4.368, 9.576, 1.86], [1.773, 2.505, 7.905], [0.274, 9.085, 6.857], [10.669, 6.952, 7.75], [4.493, 10.729, 5.865], [5.314, 0.087, 3.462], [8.629, 0.442, 8.318], [3.892, 1.861, 6.651], [9.776, 8.59, 5.118], [3.256, 6.397, 7.339], [7.761, 3.558, 0.864], [10.457, 0.828, 0.895], [1.051, 0.13, 7.879], [0.944, 11.112, 10.45]], "O": [[5.084, 10.665, 2.266], [9.137, 8.441, 1.959], [10.747, 9.055, 11.153], [2.995, 5.715, 8.492], [4.648, 9.083, 0.64], [9.428, 7.517, 4.357], [8.833, 9.559, 5.317], [8.117, 3.247, 2.138], [3.078, 2.596, 7.486], [0.863, 8.869, 1.947], [0.886, 5.168, 4.477], [7.237, 2.758, 5.375], [7.28, 6.141, 8.604], [5.819, 4.623, 4.387], [1.037, 1.427, 7.468], [6.334, 0.998, 3.514], [2.333, 6.379, 6.327], [7.507, 0.219, 5.723], [5.998, 9.005, 9.666], [0.832, 10.317, 6.981], [9.213, 10.934, 7.271], [1.28, 4.486, 1.91], [3.417, 8.971, 2.618], [10.347, 3.679, 3.448], [4.333, 7.054, 10.23], [3.187, 4.848, 11.069], [6.904, 7.84, 6.658], [11.03, 8.713, 5.606], [1.238, 3.491, 8.684], [11.156, 0.79, 10.887], [4.86, 9.489, 6.314], [8.372, 8.56, 8.746], [9.791, 10.946, 1.428], [8.191, 2.739, 11.039], [2.248, 6.82, 1.316], [9.408, 6.899, 7.169], [3.972, 0.485, 6.737], [6.586, 7.247, 0.399], [5.249, 4.674, 9.453], [0.183, 8.141, 7.847], [7.919, 6.267, 2.537], [1.836, 7.51, 3.935], [9.988, 3.947, 9.575], [10.414, 1.989, 1.58], [5.332, 6.073, 2.321], [7.005, 4.677, 0.637], [1.565, 10.289, 0.197], [5.954, 4.567, 6.927], [4.434, 7.086, 7.223], [8.925, 1.474, 3.84], [4.671, 2.561, 5.766], [7.511, 3.527, 8.661], [10.536, 6.137, 2.451], [3.443, 5.487, 4.082], [8.12, 9.697, 11.073], [9.189, 1.584, 8.776], [0.735, 5.317, 10.667], [1.347, 11.007, 9.178], [5.259, 7.291, 4.708], [4.536, 10.995, 4.535], [0.036, 5.814, 8.218], [7.533, 11.08, 8.937]], "Si": [[0.242, 4.624, 9.281], [8.734, 2.951, 9.525], [6.494, 4.739, 8.434], [9.446, 2.551, 2.752], [5.354, 7.95, 6.195], [3.945, 5.55, 9.814], [2.131, 6.149, 4.748], [0.173, 4.86, 3.054], [5.897, 3.613, 5.632], [7.487, 1.369, 4.588], [6.721, 6.048, 1.479], [7.488, 9.603, 9.598], [9.414, 9.494, 0.799], [9.276, 7.092, 2.823], [2.132, 8.003, 2.435], [5.391, 8.075, 10.846], [7.968, 7.339, 7.769], [1.851, 5.371, 0.665], [4.987, 5.902, 3.891]]}}, "structure_relaxed_by_dft": {"cubic_cell_side_angstrom": 11.171, "positions_angstrom": {"B": [[8.553, 10.587, 6.107], [0.687, 9.338, 0.676], [4.362, 9.594, 1.845], [1.771, 2.518, 7.904], [0.292, 9.076, 6.831], [10.664, 6.953, 7.745], [4.483, 10.715, 5.863], [5.304, 0.114, 3.457], [8.625, 0.437, 8.308], [3.894, 1.86, 6.661], [9.772, 8.552, 5.11], [3.241, 6.399, 7.338], [7.742, 3.541, 0.872], [10.452, 0.833, 0.882], [1.059, 0.13, 7.852], [0.954, 11.089, 10.423]], "O": [[5.069, 10.691, 2.252], [9.125, 8.43, 1.959], [10.711, 9.04, 11.122], [2.982, 5.706, 8.486], [4.66, 9.084, 0.634], [9.413, 7.479, 4.352], [8.827, 9.52, 5.326], [8.11, 3.245, 2.148], [3.078, 2.612, 7.481], [0.839, 8.834, 1.929], [0.861, 5.196, 4.479], [7.259, 2.767, 5.369], [7.286, 6.135, 8.611], [5.799, 4.601, 4.369], [1.041, 1.436, 7.468], [6.328, 1.023, 3.52], [2.312, 6.4, 6.33], [7.51, 0.213, 5.71], [5.981, 8.983, 9.632], [0.841, 10.316, 6.936], [9.213, 10.922, 7.26], [1.288, 4.48, 1.925], [3.401, 8.992, 2.595], [10.342, 3.666, 3.457], [4.314, 7.039, 10.224], [3.181, 4.827, 11.06], [6.9, 7.818, 6.651], [11.03, 8.676, 5.589], [1.236, 3.497, 8.691], [11.166, 0.793, 10.87], [4.865, 9.474, 6.303], [8.367, 8.552, 8.738], [9.773, 10.938, 1.406], [8.173, 2.72, 11.033], [2.26, 6.811, 1.324], [9.405, 6.902, 7.154], [3.953, 0.481, 6.739], [6.573, 7.231, 0.386], [5.24, 4.667, 9.433], [0.192, 8.146, 7.837], [7.889, 6.26, 2.531], [1.847, 7.524, 3.933], [9.972, 3.946, 9.591], [10.402, 1.995, 1.569], [5.304, 6.063, 2.311], [6.976, 4.657, 0.64], [1.561, 10.253, 0.184], [5.973, 4.581, 6.91], [4.428, 7.072, 7.215], [8.932, 1.456, 3.836], [4.704, 2.543, 5.79], [7.507, 3.517, 8.654], [10.508, 6.116, 2.426], [3.424, 5.482, 4.096], [8.083, 9.682, 11.064], [9.183, 1.575, 8.78], [0.728, 5.324, 10.673], [1.343, 10.973, 9.148], [5.258, 7.271, 4.702], [4.542, 10.993, 4.537], [0.032, 5.814, 8.222], [7.518, 11.061, 8.913]], "Si": [[0.237, 4.626, 9.285], [8.726, 2.941, 9.525], [6.497, 4.736, 8.427], [9.442, 2.543, 2.753], [5.351, 7.935, 6.191], [3.934, 5.534, 9.804], [2.114, 6.163, 4.753], [0.166, 4.856, 3.055], [5.91, 3.611, 5.628], [7.494, 1.371, 4.586], [6.696, 6.035, 1.47], [7.468, 9.59, 9.582], [9.385, 9.482, 0.794], [9.252, 7.075, 2.814], [2.129, 8.008, 2.428], [5.378, 8.064, 10.824], [7.967, 7.33, 7.762], [1.853, 5.364, 0.676], [4.969, 5.887, 3.884]]}}, "run_times": ["melt and quench on the learned potential PET-MAD-S 1.6, 6 runs (97 atoms): 3,060 to 8,305 s each on 4 vCPUs (AMD EPYC, Intel Xeon).", "r²SCAN+rVV10 relaxation in VASP, 6 runs (97 atoms): 259 to 759 s each on 16 vCPUs (AMD EPYC, Intel Xeon).", "r²SCAN response to a field in VASP, 4 runs (97 atoms): 766 to 1,825 s each on 16 vCPUs (AMD EPYC, Intel Xeon).", "r²SCAN response to a field in VASP (again, by damped steps, as the Born charges had missed their sum rule) (97 atoms): 1,019 s on 16 vCPUs (Intel Xeon).", "r²SCAN+rVV10 force constants in VASP, 4 runs (97 atoms): 427 to 694 s each on 16 vCPUs (AMD EPYC, Intel Xeon).", "r²SCAN+rVV10 elastic constants in VASP, 6 runs (97 atoms): 722 to 1,145 s each on 16 vCPUs (AMD EPYC, Intel Xeon).", "HSE06 levels in VASP, 4 runs (97 atoms): 102 to 140 s each on 16 vCPUs (AMD EPYC).", "r²SCAN optical spectrum in VASP, 4 runs (97 atoms): 299 to 414 s each on 16 vCPUs (AMD EPYC, Intel Xeon)."]}